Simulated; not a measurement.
{"formula": "Ni6GeAs", "space_group": "P4/mmm", "property": "relaxed structure and formation energy", "method": {"name": "r²SCAN", "program": "dft", "known_error": "On alloys and other crystals with few anions or none in our tests, it missed measured formation enthalpies by 0.05 eV per atom and volumes by 1.5% on average. Its competing phases and elements may have used any of our builds. Put on one zero, their energies agreed within 0.13 meV per atom in nine of ten, but about one magnetic run in fifty ended in another state."}, "notes": ["A learned potential took the relaxation's first steps, and DFT finished it. No distortion of lower symmetry was looked for, except any that an order of spins or orbitals brings, so the crystal may be unstable against one.", "The hull is built from a list of measured and predicted phases of these elements, in the same method. Most of those were relaxed by a learned potential and then loosely by DFT, which in a few left the potential's cell as it was.", "In our tests the cohesive energies of 22 transition metals missed by 0.4 eV per atom on average, and a compound carries its elements' errors in proportion.", "The states at the Fermi level are averaged over about 0.1 eV.", "A label such as Ni1 counts that element's sites, in the structure's order.", "The formation energy is relative to ferromagnetic fcc Ni, diamond Ge and black As (not its usual form)."], "structure": {"cell": {"a": 3.539, "c": 7.088}, "sites": [["Ni", "1a", 0, 0, 0], ["Ni", "1b", 0, 0, 0.5], ["Ni", "4i", 0, 0.5, 0.2496], ["Ge", "1c", 0.5, 0.5, 0], ["As", "1d", 0.5, 0.5, 0.5]], "relaxed_in": "r²SCAN", "before_relaxation": {"source": "a calculated one, made by putting other elements into a structure from the Materials Project or the Crystallography Open Database and relaxing it with the learned potential PET-OMat", "space_group": "P4/mmm", "cell": {"a": 3.576, "c": 7.147}, "sites": [["Ni", "1a", 0, 0, 0], ["Ni", "1b", 0, 0, 0.5], ["Ni", "4i", 0, 0.5, 0.2498], ["Ge", "1c", 0.5, 0.5, 0], ["As", "1d", 0.5, 0.5, 0.5]]}}, "values": {"formation_energy_eV_per_atom": -0.184, "energy_above_hull_meV_per_atom": 33, "cohesive_energy_eV_per_atom": 4.52, "band_gap_eV": 0.0, "states_at_fermi_level_per_eV_per_atom": 0.49, "unenhanced_sommerfeld_coefficient_mJ_per_K2_per_mol_of_atoms": 1.16, "density_g_per_cm3": 9.35, "volume_Å3_per_atom": 11.1, "magnetic_order": "none", "dimensions_of_bonding": 3, "is_polar": false, "nearest_neighbours_Å": {"Ni–As": 2.5, "Ni–Ge": 2.5, "Ni–Ni": 2.5}, "neighbours": {"Ni1": "4 Ge at 2.50 Å and 8 Ni at 2.50 Å [cuboctahedron]", "Ni2": "4 As at 2.50 Å and 8 Ni at 2.51 Å", "Ni3": "8 Ni (6 at 2.50 and 2 at 2.51 Å), 2 Ge at 2.50 Å and 2 As at 2.51 Å", "Ge": "12 Ni at 2.50 Å [cuboctahedron]", "As": "12 Ni (4 at 2.50 and 8 at 2.51 Å) [AsNi₁₂ cuboctahedron]"}, "shortest_distances_of_other_pairs_Å": {"Ge–Ge": 3.54}, "lowest_mixture_of_other_formulas": [{"formula": "Ni3Ge", "space_group": "Pm-3m", "share_of_atoms": 0.5, "formation_energy_eV_per_atom": -0.244, "structure_is_from": "the Materials Project"}, {"formula": "Ni12As5", "space_group": "I4/m", "share_of_atoms": 0.425, "formation_energy_eV_per_atom": -0.224, "structure_is_by_analogy": true}, {"formula": "Ni", "share_of_atoms": 0.075}], "energy_above_that_mixture_meV_per_atom": 33}, "notes_on_the_results": {"notes": ["Through its 4 As, Ni2 shares edges with 12 Ni, and corners with 20 Ni (Ni–As–Ni 120 to 180°). Through its 2 As, Ni3 shares edges with 3 Ni, and corners with 16 Ni (Ni–As–Ni 60 to 180°). That count leaves out Ge.", "No lower state came from starting with parallel spins."]}, "run_times": {"relaxation_and_ground_state": ["The learned potential PET-OMat, first guess at the structure, which DFT may not use (8 atoms): 11 s on 4 vCPUs (Intel Xeon).", "r²SCAN single point, 5 runs (8 atoms): from 10 s (384 k-points, light settings) to 18 s (384 k-points, spin-polarised, light settings) on 4 vCPUs (AMD EPYC), summing to 64 s.", "r²SCAN relaxation (8 atoms, 432 k-points, 5 steps): 16 s on 4 vCPUs (AMD EPYC).", "r²SCAN single point with band energies (8 atoms, 486 k-points, bands at 242 k-points): 24 s on 4 vCPUs (AMD EPYC).", "Together these used 7.7 vCPU-minutes."]}}